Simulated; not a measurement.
{"formula": "Li3Ce3NpS8", "space_group": "R-3m", "property": "band gap", "method": {"name": "HSE06, without phonons or spin–orbit coupling", "program": "dft", "known_error": "We have no test on such magnets, and in our tests on four magnetic dioxides of actinides HSE06 missed the measured gap by 0.3 eV on average."}, "notes": ["The least direct gap is taken within one spin.", "HSE06 with spin–orbit coupling isn't set up here for magnets.", "Spin–orbit coupling, which is left out, splits a partly filled f shell, and may change this gap markedly.", "Coordinates of k are in the reciprocal axes of the conventional cell.", "The remaining notes are on the crystal's structure and ground state.", "r²SCAN leaves the 4f electron of trivalent Ce at the Fermi level, which can make an insulator a metal. A partly filled 4f shell has several states in r²SCAN, and a calculation can end in one that is up to 0.1 eV per atom above the lowest.", "A partly filled 5f shell has several states in r²SCAN, and a calculation can end in one that is up to 0.1 eV per atom above the lowest, with another gap and another ranking of the magnetic orders.", "The ground state's moments on neptunium are the spins alone, without the orbital moments that spin–orbit coupling brings. The real moments on neptunium, and their order, may be quite different, or they may vanish.", "r²SCAN puts the filled 5f levels of neptunium too high and the empty ones too low, so the real gap may be much wider than r²SCAN's.", "r²SCAN can choose the wrong magnetic order, or give one to a crystal that really has none."], "caution": "Some of these results are doubtful; see the notes after them.", "values": {"band_gap_eV": 2.58, "gap_type": "indirect, but nearly direct", "valence_top_at": "zone-boundary point k = (0, 0, 1.5)", "conduction_bottom_at": "zone-boundary point k = (0.5, 0, 0.5)", "least_direct_gap_eV": 2.6, "least_direct_gap_at": "zone-boundary point k = (0.5, 0, 0.5)", "band_gap_with_spin_orbit_eV": null}, "structure": {"cell": {"a": 8.231, "c": 18.322}, "sites": [["Li", "9d", 0.5, 0, 0.5], ["Ce", "9e", 0.5, 0, 0], ["Np", "3a", 0, 0, 0], ["S", "6c", 0, 0, 0.2487], ["S", "18h", 0.1579, 0.8421, 0.0817]], "relaxed_in": "r²SCAN", "starting_structure": "a calculated one from the Alexandria database"}, "ground_state": {"method": "r²SCAN", "program": "dft", "energy_above_hull_meV_per_atom": 52, "band_gap_eV": 0.23, "magnetic_order": "ferromagnetic", "kind_of_order_is_decided_in_this_method": false}, "notes_on_the_results": {"notes": ["Both edges belong to the majority spin.", "HSE06's state is the lower of two that were found with the d or f orbitals filled differently, by 54 meV per atom.", "The remaining notes are on the crystal's structure and ground state.", "The magnetic order is undecided, since the runs disagree on how the lowest states rank.", "The magnetic order is in doubt, since the runs that ranked the orders may have filled the orbitals differently."]}, "run_times": {"this_property": ["HSE06 single point with band energies, 2 runs (15 atoms, 3×3×3 k-mesh, bands at 3 k-points, spin-polarised): 5.1 to 5.2 min each on 16 vCPUs (Intel Xeon).", "PBEsol+U single point, 2 runs (15 atoms, 9 k-points, spin-polarised): 18 s to 4.6 min each on 4 vCPUs (Intel Xeon).", "PBEsol+U search for the lowest filling of the orbitals (15 atoms, 9 k-points, spin-polarised, light settings): 97 s on 4 vCPUs (Intel Xeon).", "Together these used 3.2 vCPU-hours."]}}